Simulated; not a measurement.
{"formula": "Lu2SiO5", "space_group": "P2_1/c", "property": "point defect", "of": {"defect": "interstitial Si"}, "method": {"name": "HSE06 supercell at one k-point, with the atoms held where r²SCAN left them after a search in PBEsol, and corrected for its size", "program": "VASP 6.6.1, with our DFT code for the band gap and the permittivities, and pydefect 0.10.1 for the correction"}, "notes": ["Charges from +4 to −2 were calculated, in a supercell of 128 atoms whose images lie 12.1 Å apart. There, at one mean-value k-point, away from Γ, VASP relaxed 26 defect structures with PBEsol, and then, with r²SCAN, the best at each charge that the defect held. A relaxation stops, often at its first step in the second functional, once it is predicted to gain under 4 meV more in the first or 8 meV in the second, and that gain is counted. One that runs out of steps may have up to 50 meV left. The size correction (after Kumagai and Oba) uses a static permittivity of 10.6 to 12.7 by axis.", "Only its likeliest places were calculated, so a lower one may have been missed. Only the nearest neighbours are listed, so longer bonds may be left out.", "The remaining notes are on the crystal's structure and ground state.", "A real form can lie above another if it is made at high pressure or temperature. DFT can also misrank two forms, as r²SCAN puts rutile above anatase, and hcp Co above bcc.", "The gap in r²SCAN is typically 20 to 30% too narrow, by our tests."], "caution": "Some of these results are doubtful; see the notes after them.", "values": {"host_band_gap_eV": 6.35, "stable_charges": [4, 2, 0, -2], "further_charges_may_be_stable": true, "transition_levels": [{"charges": "+4/+2", "above_valence_band_eV": 2.99, "below_conduction_band_eV": 3.36}, {"charges": "+2/0", "above_valence_band_eV": 4.33, "below_conduction_band_eV": 2.02}, {"charges": "0/-2", "above_valence_band_eV": 4.95, "below_conduction_band_eV": 1.4}]}, "structure": {"cell": {"a": 9.044, "b": 6.636, "c": 6.609, "beta": 101.55}, "sites": [["Lu", "4e", 0.0328, 0.1187, 0.2296], ["Lu", "4e", 0.3557, 0.141, 0.0082], ["Si", "4e", 0.2978, 0.5966, 0.0002], ["O", "4e", 0.1081, 0.1216, 0.925], ["O", "4e", 0.1152, 0.6455, 0.9769], ["O", "4e", 0.2884, 0.0599, 0.3023], ["O", "4e", 0.3565, 0.0632, 0.6842], ["O", "4e", 0.3993, 0.704, 0.5031]], "relaxed_in": "r²SCAN", "starting_structure": "a measured one from the Crystallography Open Database"}, "ground_state": {"method": "r²SCAN", "program": "our DFT code", "energy_above_hull_meV_per_atom": 19, "magnetic_order": "none"}, "notes_on_the_results": {"notes": ["VASP then ran HSE06 on seven of the defect's structures and on the perfect cell, with the atoms held. Those are the states that were stable in r²SCAN or might become so, and the hybrid hasn't tested any other charge. The valence-band top is the perfect cell's highest level, moved by r²SCAN's step from its k-point to the true top, and the gap of 6.3 eV is HSE06's by our DFT code.", "As the Fermi level rises through the gap, the defect's charge goes from +4 to +2, then 0, then −2. (+4/+2) lies 2.99 eV above the valence-band top and 3.36 eV below the conduction-band bottom. It takes more than one electron at once (negative U), and there the charge +3 lies 0.78 eV higher. (+2/0) lies 4.33 eV above the valence-band top and 2.02 eV below the conduction-band bottom. It takes more than one electron at once, but there the charge +1 lies 0.02 eV higher, so near that a negative U isn't shown. (0/−2) lies 4.95 eV above the valence-band top and 1.40 eV below the conduction-band bottom. It takes more than one electron at once, but there the charge −1 lies 0.05 eV higher, so near that a negative U isn't shown.", "Counting from the valence-band top, the study from r²SCAN's energies, in the same gap, has (+4/+2) at 2.96 eV; (+2/+1) at 4.19 eV; (+1/0) at 4.37 eV; (0/−1) at 4.85 eV; (−1/−2) at 4.88 eV.", "At a charge of +2, it has 3 O at 1.68 to 1.74 Å, and one Lu atom has moved 0.7 Å away from it. At a charge of 0, it has 2 O at 1.66 to 1.84 Å, and one O atom has moved 1.2 Å away from it. At a charge of +4, it has 4 O at 1.62 Å, and one Lu atom has moved 0.9 Å away from it. At a charge of −2, it has 1 O at 1.77 Å and 1 Si at 2.14 Å, and one O atom has moved 1.1 Å away from it.", "HSE06 often makes so wide a gap too narrow, by a few tenths of an eV or, in the widest, by over 2 eV, so levels may lie further from one edge or both than is given, and one just inside the true gap may be missed.", "The remaining notes are on the crystal's structure and ground state.", "The crystal lies 19 meV per atom above another structure of this formula, a measured one (COD 2300211) in space group C2/c."], "on_the_method": {"known_error": "This sort of defect wasn't checked systematically, but donors' levels deeper than 0.1 eV were 0.3 eV from measured ones on average, and anion vacancies' 0.5 eV."}}, "run_times": {"this_property": ["Our DFT code, r²SCAN single point (32 atoms, 24 k-points): 24 s on 4 vCPUs (AMD EPYC).", "Our DFT code, HSE06 single point with band energies (32 atoms, 18 k-points, bands at 2 k-points): 2.9 min on 16 vCPUs (AMD EPYC).", "Our DFT code, r²SCAN single point with band energies (32 atoms, 54 k-points, bands at 4 k-points): 13 s on 16 vCPUs (AMD EPYC).", "Our DFT code, r²SCAN DFPT Γ-point phonons, permittivity and Born charges with their ground state (32 atoms, 24 k-points, further k-points of its own for the field's response): 2.2 min on 16 vCPUs (AMD EPYC).", "pydefect, finite-size charge corrections, 33 runs: 2 to 3 s each on 4 vCPUs, summing to 81 s.", "Its runs, timed or not, include those on the perfect crystal, and the semilocal search for the defect's structures."]}}